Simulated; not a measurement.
{"formula": "CsK5O2I2", "space_group": "Cmmm", "property": "effective masses", "method": {"name": "r²SCAN+rVV10 without spin–orbit coupling or phonons, as the bare bands' conductivity masses, averaged over each edge's carriers at 300 K", "program": "The DFT code and BoltzTraP2 26.3.1", "known_error": "In our tests against HSE06 with spin–orbit coupling, r²SCAN's mean masses were 8% off for the electrons of 12 semiconductors and 13% off for the holes of nine, which were mostly too light."}, "notes": ["A carrier's mass is the harmonic mean over directions.", "The distance to the next band is the least at one k-point, among the states within 0.1 eV of the edge.", "The remaining notes are on the crystal's structure and ground state.", "The gap in r²SCAN+rVV10 is typically 20 to 30% too narrow, by our tests."], "structure": {"cell": {"a": 10.596, "b": 10.985, "c": 5.285}, "sites": [["Cs", "2a", 0, 0, 0], ["K", "2b", 0.5, 0, 0], ["K", "4e", 0.25, 0.25, 0], ["K", "4j", 0, 0.2586, 0.5], ["O", "4i", 0, 0.2607, 0], ["I", "4h", 0.2604, 0, 0.5]], "relaxed_in": "r²SCAN+rVV10", "starting_structure": "a calculated one, made by putting other elements into a structure from the Materials Project or the Crystallography Open Database and relaxing it with the learned potential PET-OMat"}, "values": {"electron_mass_mₑ": 0.37, "electron_masses_by_direction_mₑ": {"along b": 0.31, "along a": 0.41, "along c": 0.42}, "electron_density_of_states_mass_mₑ": 0.36, "effective_density_of_conduction_states_at_300_K_per_cm3": 5.5e+18, "conduction_bottom_at": "Γ", "distance_to_the_next_conduction_band_eV": 0.4, "hole_mass_mₑ": 1.5, "hole_masses_by_direction_mₑ": {"along b": 0.53, "along c": 11, "along a": 13}, "hole_density_of_states_mass_mₑ": 3.3, "effective_density_of_valence_states_at_300_K_per_cm3": 1.5e+20, "valence_top_at": "Γ", "distance_to_the_next_valence_band_eV": 0.18}, "ground_state": {"method": "r²SCAN+rVV10", "program": "dft", "energy_above_hull_meV_per_atom": 25, "magnetic_order": "none"}, "run_times": {"this_property": ["r²SCAN+rVV10 single point with band energies (10 atoms, 45 k-points, bands at 39 k-points): 25 s on 4 vCPUs (Intel Xeon).", "r²SCAN+rVV10 single point with band energies, 5 runs (10 atoms, 45 k-points): from 8 s (bands at 59 k-points) to 22 s (bands at 320 k-points) on 16 vCPUs (Intel Xeon), summing to 68 s.", "BoltzTraP2, band interpolation and Boltzmann transport (10 atoms, 6 bands, 525 irreducible k-points): 12 s on 4 vCPUs (AMD EPYC).", "Together these used 21 vCPU-minutes."]}}